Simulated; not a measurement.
{"formula": "Ca2Zn15In2", "space_group": "R-3m", "property": "optical response and colour of a metal", "method": {"name": "r²SCAN", "program": "dft", "known_error": "In our tests on 21 metals, its reflectance near 633 nm missed the measured one by 4 percentage points in the median, but by 19 to 28 in copper, TiN and AuAl₂, and in an earlier test by 38 in VN."}, "notes": ["The spectrum is that of independent particles, without local fields or spin–orbit coupling. The free electrons' damping isn't calculated, but taken as 0.1 eV. The transitions between bands are smeared by 0.1 eV, and their lifetimes, which would smooth peaks and dips, are left out.", "A reflectance is a flat surface's at normal incidence, and the colour is that of its mirror reflection in daylight. They and ε are means over polarisations. The film is free-standing and has that mean ε, and the sunlight is AM1.5G. The sphere is far smaller than the wavelength, and a value for a range is a mean over photon energy.", "The lowest plasmon is taken as the first energy at which ε₁ rises through zero with an ε₂ under 2, or under 5 if that zero is sharp. The strongest peak of energy loss can lie far higher. Over 8 eV ε₁ often grazes zero, so the plasmon can be many eV wide, and another zero could have counted. Its energy hasn't been tested against measurement."], "structure": {"cell": {"a": 9.159, "c": 13.162}, "sites": [["Ca", "6c", 0, 0, 0.3437], ["Zn", "9d", 0.5, 0, 0.5], ["Zn", "18f", 0.3077, 0, 0], ["Zn", "18h", 0.1597, 0.8403, 0.4895], ["In", "6c", 0, 0, 0.106]], "relaxed_in": "r²SCAN", "starting_structure": "a calculated one from the Alexandria database"}, "values": {"unscreened_plasma_energy_of_free_electrons_eV": 4.64, "least_unscreened_plasma_energy_over_polarisations_eV": 4.49, "polarisation_of_plasmon_and_onset": "none, as they are those of the mean ε", "lowest_plasmon_eV": 11.83, "interband_onset_eV": null, "reflectance_percent": {"450 nm": 75, "550 nm": 73, "633 nm": 72, "650 nm": 71}, "permittivity_at_633_nm": {"ε1": -16, "ε2": 40}, "interband_ε2": {"0.5 eV": 120, "0.75 eV": 73, "1 eV": 58, "1.25 eV": 48, "1.5 eV": 43, "2 eV": 38, "3 eV": 15, "5 eV": 3.3}, "plasmonic_quality_−ε1/ε2_at_633_nm": 0.41, "colour_CIELAB": {"L*": 88, "a*": 0, "b*": -1, "C*": 1}, "sunlight_absorbed_by_an_opaque_piece_percent": 27, "daylight_through_a_10_nm_film_percent": 11, "width_of_hyperbolic_range_eV": 0.0, "absorption_of_a_small_sphere_in_water_um2_per_um3": {"400 to 700 nm": 7.8, "700 to 1350 nm": 3.0}, "mean_interband_ε2_from_800_to_2500_nm": 63}, "ground_state": {"method": "r²SCAN", "program": "dft", "energy_above_hull_meV_per_atom": 56, "magnetic_order": "none"}, "notes_on_the_results": {"notes": ["The free electrons' plasma energy is 4.64 eV (4.7 across c and 4.5 along c). With the transitions between bands, the lowest plasmon lies at 11.83 eV, where the mean ε₁ rises through zero and ε₂, with the free electrons' part, is 0.60.", "The mean ε₂ of the transitions between bands is already over 1 at 0.3 eV, the lowest energy that is looked at, so no onset is given. A clear window, in which it stays under 1 just above the plasmon, is looked for only where the plasmon lies under 5 eV.", "At 633 nm, depending on the polarisation, it reflects 73% across c and 69% along c, a contrast of 5 points by the unrounded values.", "The absorption of a small sphere of it in water has no strong, clear peak between 0.5 and 5 eV, but rises to 87 μm² per μm³ by 5 eV. The sphere's plasmon needs ε₁ near −3.5 and a small ε₂.", "From 1.45 eV to 1.63 eV, ε₁ is negative for one polarisation and positive for another. But to count as hyperbolic it has to be larger in size than ε₂ in both, and no such range is 0.05 eV wide. Within that stretch it comes nearest at 1.52 eV, where ε is −11 + 46i across c and 1.1 + 38i along c."]}, "run_times": {"this_property": ["r²SCAN single point with independent-particle optics (19 atoms, 200 k-points, 219 bands, k·p interpolation between the k-points): 2.2 min on 4 vCPUs (AMD EPYC)."]}}